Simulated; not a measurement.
{"step": "RuOF4* → RuOF3* + F*", "covered_by": "H*, 12 in the cell, or 11.8 a nm²", "face": "Ru(0001)", "about": "Part of a network of reactions for the thermal atomic layer deposition of Ru on itself. The slab was cut from the crystal at rev-vdW-DF2's lattice (a = 2.711, c = 4.276 Å), and is 6.4 Å thick, with its lowest 50% of atoms held. In rev-vdW-DF2's tests of this slab with Cl, CO and an adatom, a finer k-mesh than the energies' moved an energy of adsorption by up to 0.01 eV (0.5%), a wider cell (where the site was the same) by 0.01 eV (0.6%), and more held layers by 0.07 eV (3.3%), where the percentages are of those energies' mean size.", "method": "Plane-wave PAW DFT in our DFT code. rev-vdW-DF2 made the structures and vibrations, from starts that learned potentials proposed, and r²SCAN+rVV10, optB88-vdW and RPBE are single points on those structures. optB88-vdW is close kin to rev-vdW-DF2, so their agreement shows little. RPBE has no dispersion, so it binds large fragments too weakly, to the slab and to each other. A star marks what is adsorbed. Energies are electronic, with no zero-point energy unless they say so. PET-MAD ran with D3 dispersion. The slab is Ru64, with its lowest 32 atoms held, in a cell of 1.02 nm² by 22.5 Å, with a dipole correction. Its k-mesh is 2×2 shifted for structures and 3×3 shifted for energies, which are extrapolated from a Gaussian smearing of 0.2 eV. Each energy had a search for lower electronic states. rev-vdW-DF2's also tested for a magnet, and the other methods have spin only where it found one. In a bond or a structure the slab's atoms are marked (s) and the layer's (l), and z is from the slab's highest atom under the layer alone. Atoms count as bonded within 1.22 times the sum of their covalent radii plus 0.1 Å, and hollows of different stacking aren't told apart. Wavenumbers are with the slab held still, so by the reduced mass the stretch of a bond to one of its atoms is too low, by up to about half where that atom is much the lighter. The layer is held still too, so the stretch of a heavy atom's bond to one of its light atoms can be several times too low. The layer's copies are spectators, and whatever the equation names is added to them. Every structure has that same count, which stay whole on the slab but are arranged anew, and its energy is taken against the layer alone, as its own search arranged it, which needn't be the lowest way. What is added can squeeze the spectators into the rest of a small cell, which can cost more than on a wide face at this coverage. Only a metal atom that is added, bare or in a complex, may bond to spectators, and not if one of its ligands is their like. Any other bond to one counts as another species, and so as another step. Whether such a layer would form, or last at a process's temperature, isn't tested here. Each reactant and product is at its lowest found, in a cell of its own with the whole layer. But RuOF4* was sought by landing the free molecule, so a lower form may lie behind a barrier. A path may pass through such a form, and the values still count from the given one.", "the_layer_alone_in_rev-vdW-DF2": {"copies_by_their_bonds": {"H to 3 Ru": 12}}, "search": "The learned potential PET-MAD began 18 scans and 40 guesses with the bonds half made, tried tops in 64 further arrangements of the spectators, and refined the lowest. DFT tried 3 of its lowest paths, and a lower one may exist. Moves between sites, of the spectators too, are taken to be faster than the step.", "known_errors": ["Against 15 barriers of small molecules on Ru, Rh, Ir and NiAl, derived from measurements (three are those of functionals that match molecular beams, one of them RPBE), the mean absolute error was 0.41 eV (46% of the mean size) in rev-vdW-DF2, 0.50 (55%) in r²SCAN+rVV10, 0.35 (39%) in optB88-vdW and 0.16 (18%) in RPBE. On average rev-vdW-DF2 put the 7 from the gas 0.56 eV (77%) too low, the 5 splittings on the surface 0.29 eV (31%) too low and the 3 recombinations 0.28 eV (22%) too high. In rev-vdW-DF2, 29 differences between them of over 0.2 eV (0.87 on average) were 58% off, and 86% had the right sign. So rev-vdW-DF2 missed our pass mark (0.2 eV and 25%, with differences under 50% off and 85% right in sign). RPBE met it. Trends between faces are barely tested. No measured case had a halogen, a precursor or a large ligand, or was on Mo or a silicide.", "In all 26 whole reactions that were checked against tabulated enthalpies (of metal halides, carbonyls and RuO₄), all four methods put the way from the gaseous precursor to the film too far uphill, by a mean 1.6 to 1.9 eV a molecule (47% to 57% of the mean size). Their spread doesn't show this error, and how it's shared among the steps is unknown.", "That check is of clean faces. Among spectators only two values were checked, water's binding among O on Ru and CO's barrier to burning among O on Rh (with 0.44 of a layer, against the measured 0.5), and the mean absolute error was 0.18 eV (20% of the mean size) in rev-vdW-DF2, 0.33 (37%) in r²SCAN+rVV10, 0.18 (21%) in optB88-vdW and 0.27 (30%) in RPBE. These are too few for a pass.", "A lower arrangement may exist. A fragment that is no step's reactant has seldom had such a start.", "Of 161 random states and tops on covered faces, a search twice as long from another seed found one lower by over 0.1 eV for 29 (18%), by 1.12 eV at most, and only a higher one for 25. It found one for 1 of the 2 that had none.", "In 14 random cases with no spin in the narrower cells, VASP's r²SCAN+rVV10 gave the saddles' heights over their two ends within 0.008 eV of this program's on average (1.0% of their mean size), and 0.04 eV at worst."], "outcome": "The top is a saddle that was converged on DFT's forces, with a negative curvature along its mode. DFT relaxations from its two sides gave the structures before and after it. Those could stop at 0.05 eV/Å, so either may be a shelf and no true minimum.", "top_above_the_reactants_eV": {"covered": {"rev-vdW-DF2": 0.09, "r²SCAN+rVV10": 0.05, "optB88-vdW": 0.07, "RPBE": -0.03, "range": "0.12 eV, of values near zero (0.04 eV without RPBE)"}, "clean": {"rev-vdW-DF2": 0.25, "r²SCAN+rVV10": 0.31, "optB88-vdW": 0.24, "RPBE": 0.14}}, "top_above_the_free_molecule_eV": {"covered": {"rev-vdW-DF2": -2.97, "r²SCAN+rVV10": -3.61, "optB88-vdW": -3.05, "RPBE": -1.3, "range": "2.31 eV, 85% of their mean size (0.64 eV without RPBE)", "signs": "agree"}, "clean": {"rev-vdW-DF2": -4.36, "r²SCAN+rVV10": -5.1, "optB88-vdW": -4.45, "RPBE": -2.84}}, "rise_of_the_top_from_the_clean_face_eV": {"rev-vdW-DF2": 1.4, "r²SCAN+rVV10": 1.48, "optB88-vdW": 1.39, "RPBE": 1.54, "range": "0.15 eV, 10% of their mean size (0.09 eV without RPBE)", "signs": "agree"}, "entrance": "PET-MAD pressed the molecule through the layer onto the slab and lifted it off in several ways, and DFT relaxed only the highest point of the lowest one or two, with the height of its centre held and springs that keep its bonds from stretching far, which can raise it. A point whose layer then moved by over 0.8 Å is passed over, so the easiest way in may be lower. It lay 2.1 Å from the slab, and at -1.10 eV against the free molecule in rev-vdW-DF2. So no clear barrier over the gas was seen, but the potential may hide one further in. In rev-vdW-DF2 it takes 0.7 eV/Å to hold it there, so it's on a steep slope, and the top lies elsewhere.", "rates": {"about": "By transition-state theory, at kT/h over the highest in free energy of the top and the two sides, with no tunnelling, diffusion or count of equivalent paths. Where two fragments meet, a constant is per site, and is to be multiplied by both coverages. The adsorbate's atoms vibrate harmonically on a rigid slab, with imaginary modes and those under 50 cm⁻¹ raised to that, which understates the entropy of what is loosely bound. They leave out the layer's own vibrations and the entropy of its arrangements. The products apart have no energy here, so no rise to them is counted.", "°C": [200, 300, 400], "forward": {"rev-vdW-DF2_zero_point_change_to_the_top_eV": -0.02, "rev-vdW-DF2_prefactor_over_the_top_at_300_°C_per_s": "8.7e+12", "log10_rate_constant_per_s": {"rev-vdW-DF2": [12.2, 12.3, 12.5], "r²SCAN+rVV10": [12.6, 12.7, 12.7], "optB88-vdW": [12.4, 12.5, 12.6], "RPBE": [13.0, 13.1, 13.1], "range": [0.8, 0.8, 0.6], "range_without_RPBE": [0.4, 0.4, 0.2]}}, "from_the_gas": {"about": "Of an ideal gas that is trapped at every collision, and then either leaves or takes this step, on 15 sites a nm². It assumes a free way to where the path begins, which may be a ready hole in the layer, so the real chance may be orders of magnitude lower.", "collisions_per_site_and_s_at_10_Pa": [5800.0, 5300.0, 4900.0], "log10_chance_per_collision_if_the_way_in_is_free": {"rev-vdW-DF2": [0.0, 0.0, 0.0], "r²SCAN+rVV10": [0.0, 0.0, 0.0], "optB88-vdW": [0.0, 0.0, 0.0], "RPBE": [0.0, 0.0, 0.0], "range": [0.0, 0.0, 0.0], "range_without_RPBE": [0.0, 0.0, 0.0]}}}, "in_rev-vdW-DF2": {"apart": {"RuOF4*": "Ru to 3 Ru; F to 1 Ru (×3); O to 2 Ru"}, "along_the_path": {"before": {"eV_against_the_top_on_the_structures_mesh": -0.04, "parting_Ru1–F3_Å": 2.27, "bonded": "Ru to 3 Ru; F to 1 Ru (×3); O to 1 Ru"}, "top": {"eV_against_the_top_on_the_structures_mesh": 0.0, "parting_Ru1–F3_Å": 2.6, "bonded": "Ru to 3 Ru; F to 1 Ru (×3); O to 1 Ru"}, "after": {"eV_against_the_top_on_the_structures_mesh": -0.1, "parting_Ru1–F3_Å": 3.32, "bonded": "Ru to 2 Ru; F to 1 Ru (×3); O to 1 Ru"}}, "at_the_top": {"bonds_to_the_slab_Å": {"Ru1–Ru(s)": [2.55, 2.71, 2.95], "F2–Ru(s)": [2.23], "F3–Ru(s)": [2.03], "F5–Ru(s)": [2.16], "O6–Ru(s)": [1.93]}, "own_bonds_Å": {"Ru1–F2": 2.02, "Ru1–F4": 1.87, "Ru1–F5": 1.99, "Ru1–O6": 1.82}, "bader_charge_e": -1.55, "bader_charges_e": {"Ru1": 1.49, "F2": -0.61, "F3": -0.61, "F4": -0.51, "F5": -0.59, "O6": -0.71}, "work_function_eV": {"the_layer_alone": 5.26, "with_it": 6.41}, "moment_of_the_cell_μB": 0.79, "wavenumbers_cm-1": "45i 81 88 107 121 155 165 201 249 260 285 300 405 425 472 481 601 663", "to_the_nearest_spectators_Å": ["F5–H(l) 2.22", "F3–H(l) 2.22", "F2–H(l) 2.27"], "structure_Å": "Ru1 0.00 0.00 2.14; F2 1.81 0.91 2.13; F3 -0.19 -2.59 1.95; F4 0.50 -0.70 3.80; F5 -1.87 -0.67 2.14; O6 -0.65 1.68 1.88; Ru(s) -0.45 1.55 -0.03; Ru(s) 0.94 -0.87 -0.06; Ru(s) -1.82 -0.85 -0.01; Ru(s) 2.26 1.47 0.02; Ru(s) -0.43 -3.18 0.03; H(l) -3.47 -1.84 1.12; H(l) 1.13 -4.15 1.07; H(l) 3.77 0.65 1.02"}}, "notes": ["Where a top lies below the reactants or the products, the barrier is only the rise to the higher of those."], "run_times": ["a search for a fragment's layers with the learned potential PET-MAD (88 atoms): 776 s on 16 vCPUs (AMD EPYC).", "anneals by molecular dynamics, and relaxations with a learned potential, and not DFT (76 atoms): 118 s on one shared H100.", "relaxations with a learned potential, and not DFT (76 atoms): 1 s on one shared H100.", "rev-vdW-DF2 relaxation of a slab in our DFT code, 4 runs (76 atoms): 24 to 34 s each on 16 vCPUs (AMD EPYC).", "rev-vdW-DF2 single point on a slab in our DFT code, with a search for lower electronic states, 3 runs (76 to 82 atoms): 17 to 500 s each on 16 vCPUs (AMD EPYC, Intel Xeon).", "a search for a fragment's poses with the learned potential PET-MAD (70 atoms): 624 s on 16 vCPUs (AMD EPYC).", "a search for a step's saddles with the learned potential PET-MAD, 2 runs (70 to 82 atoms): 890 to 1,215 s each on 16 vCPUs (AMD EPYC, Intel Xeon).", "a search for a fragment's poses among spectators with the learned potential PET-MAD (82 atoms): 752 s on 16 vCPUs (Intel Xeon).", "rev-vdW-DF2 search for a saddle and its ends in our DFT code, with the learned potential PET-MAD choosing the steps (82 atoms): 1,627 s on 16 vCPUs (AMD EPYC).", "r²SCAN+rVV10 single point on a slab in our DFT code, with a search for lower electronic states, 2 runs (76 to 82 atoms): 101 to 478 s each on 16 vCPUs (AMD EPYC).", "optB88-vdW single point on a slab in our DFT code, with a search for lower electronic states, 2 runs (76 to 82 atoms): 32 to 218 s each on 16 vCPUs (AMD EPYC).", "RPBE single point on a slab in our DFT code, with a search for lower electronic states, 2 runs (76 to 82 atoms): 26 to 209 s each on 16 vCPUs (AMD EPYC).", "rev-vdW-DF2 force constants of an adsorbate by finite differences in our DFT code (82 atoms): 787 s on 16 vCPUs (AMD EPYC)."]}